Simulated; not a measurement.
{"title": "Diffusion of Nb through V₂N, as an interstitial", "series": ["Guests in V₂N, between the sites", "Nb in conducting nitrides, between the sites"], "method": "Plane-wave PAW DFT in our DFT code, in a neutral periodic cell of the ideal crystal, of fixed size, at 0 K, with no zero-point energy or spin–orbit coupling. The learned potential PET-MAD-S 1.6 proposed starting structures, and gives none of the values. r²SCAN relaxed them with quicker settings: a 2×2×2 k-mesh, a smearing of 0.2 eV, coarser grids, larger cores for a host's late metals, and plane waves that fade out around 390 eV. r²SCAN's energies are single points at those structures, on a 6×6×6 mesh (interpolated from a coarser one) with that cutoff at 510 eV and a search for lower electronic and magnetic states, and are extrapolated from a smearing of 0.1 eV to none. PBEsol, RPBE and optB86b-vdW gave single points on the coarse mesh, with spin only where r²SCAN has moments and with those structures stretched to each one's own lattice, and take r²SCAN's correction for the mesh. As a second code, VASP repeated r²SCAN's single points on the coarse mesh, at 600 eV and with its own PAW datasets, and takes the same correction. It's left out where its run seems to have lost the guest's moment, or didn't converge.", "search": "The potential found 47 forms and tried 181 paths between them. r²SCAN then made 32 relaxations, screened the saddles that could matter by single points, and made 29 climbing-image elastic bands, from bent starts. No saddle's vibrations were calculated. The search lets the guest push out a host atom that stays near, but adds no other defect to the ideal crystal. This is diffusion through the perfect lattice, while in a real film grain boundaries are often much faster.", "definitions": "The migration barrier is the highest saddle of the lowest path found on which the guest can travel without end, over the defect's lowest form. The highest saddle over the guest's own element is the solution energy plus the barrier. The guest comes from body-centred cubic Nb. A relaxation volume is by how much the defect would swell the crystal at a fixed shape (which the bulk modulus also assumes), and directions are on the conventional cell's three axes.", "known_errors": "Interstitials' barriers in compounds haven't been checked against measurements. In tests, a final mesh 1.6 times as dense moved 9 barriers by 0.01 eV on average (0.4% of their size, and 0.03 eV at most), and 21 vacancies' formation energies by 0.03 eV on average (1.4% of their size, and 0.13 eV at most). Cells of twice the size moved 14 barriers by 0.09 eV on average (3.0% of their size, and 0.39 eV at most), and 12 vacancies' formation energies by 0.07 eV on average (2.3% of their size, and 0.29 eV at most). VASP in our DFT code's place moved 7 barriers by 0.01 eV on average (0.3% of their size, and 0.02 eV at most), and 4 vacancies' formation energies by 0.01 eV on average (0.3% of their size, and 0.02 eV at most). The search can miss a lower path or form. Of 53 routes that a test searched again, twice as hard and with other potentials, 4 ended with a saddle or a resting form over 0.1 eV lower, and 2 with one that much higher, by up to 23% of the barrier. ", "host": {"name": "V₂N", "structure": "ε-Fe₂N type, a hexagonal metal with half its octahedral holes filled", "space_group": "P-31m (162)", "r²SCAN lattice constants, Å": [4.876, 4.876, 4.515], "r²SCAN bulk modulus, GPa": 287, "supercell": "108 sites, at least 10.75 Å from their images", "formation energy, eV per atom": {"r²SCAN": -1.1, "PBEsol": -1.12, "RPBE": -0.85, "optB86b-vdW": -1.1, "r²SCAN in VASP": -1.1}, "r²SCAN mean Bader charges, e": {"V": 0.89, "N": -1.79}, "r²SCAN chemical potentials, in eV from the pure elements'": {"V-rich": {"V": 0.0, "N": -3.29}, "N-rich": {"V": -1.64, "N": 0.0}}}, "values": {"migration barrier, eV": {"r²SCAN": 2.27, "PBEsol": 2.14, "RPBE": 2.11, "optB86b-vdW": 2.1, "r²SCAN in VASP": 2.27}, "solution energy, eV": {"r²SCAN": 5.68, "PBEsol": 5.64, "RPBE": 5.53, "optB86b-vdW": 5.38, "r²SCAN in VASP": 5.7}, "highest saddle over the guest's own element, eV": {"r²SCAN": 7.95, "PBEsol": 7.77, "RPBE": 7.64, "optB86b-vdW": 7.48, "r²SCAN in VASP": 7.96}, "directions": "That barrier is for travel in all three dimensions.", "agreement": "r²SCAN, PBEsol, RPBE and optB86b-vdW put the migration barrier from 2.10 to 2.27 eV, a spread of 7% of r²SCAN's value."}, "rates": {"about": "Each is log₁₀ of a rate in s⁻¹, as ν exp(−E/kT) with that functional's energy. ν is 4.3 THz, the frequency in a sine-shaped well of the limiting hop's r²SCAN height, length and mass. That leaves out the entropy and the number of equivalent hops, which can add two or more decades, and an error of 0.1 eV is 0.75 decades at 400 °C.", "one interstitial's passages over the highest saddle": {"100 °C": {"r²SCAN": -18.0, "PBEsol": -16.2, "RPBE": -15.9, "optB86b-vdW": -15.7}, "400 °C": {"r²SCAN": -4.3, "PBEsol": -3.4, "RPBE": -3.2, "optB86b-vdW": -3.1}, "800 °C": {"r²SCAN": 2.0, "PBEsol": 2.6, "RPBE": 2.7, "optB86b-vdW": 2.8}}}, "the lowest form, in r²SCAN": {"form": "The guest is on a site of V, 0.09 Å from its centre. An atom of V (3.4 Å from the guest) lies off the sites, 2.18 Å from an atom of V.", "guest's nearest atoms' distances, Å": {"N": [2.08, 2.09, 2.1]}, "guest's Bader charge, e": 0.94, "guest's Bader volume, Å³": 14.3, "guest's moment, μB": 0.0, "relaxation volume, Å³": 17.9, "atoms around the guest (x y z from it, Å)": "N 0.88 -1.33 1.35; N -1.76 0.13 -1.11; N 0.79 1.51 1.22; V 1.61 0.08 -2.20; V -0.94 -1.10 -2.39; V 2.49 -1.33 0.09; V -0.86 1.55 -2.20; V 2.41 1.50 0.04; V -2.52 -1.31 0.04; V 1.59 0.10 2.39; V -0.84 -1.38 2.38; V -0.05 2.89 0.07; V -0.84 1.50 2.37; V -2.50 1.53 0.03; V 0.34 -2.97 0.55; V -1.14 -2.99 -1.06; N -1.62 -2.76 1.13; N 3.23 0.08 -1.07"}, "the highest saddle, in r²SCAN": {"on a hop in which": "an atom of V moves 1.79 Å and the guest moves 1.68 Å", "guest's nearest atoms' distances, Å": {"N": [2.13, 2.26, 2.27, 2.62], "V": [2.19, 2.43, 2.43, 2.49, 2.5, 2.72]}, "guest's Bader charge, e": 0.71, "guest's Bader volume, Å³": 12.8, "guest's moment, μB": 0.0, "relaxation volume, Å³": 16.7, "atoms around the guest (x y z from it, Å)": "N 0.84 0.00 1.95; V -1.78 0.00 1.27; N -1.75 1.40 -0.34; N -1.75 -1.40 -0.34; V -0.14 1.74 -1.70; V -0.14 -1.74 -1.70; V 1.71 1.56 0.93; V 1.71 -1.56 0.93; N 0.64 0.00 -2.54; V 2.30 0.00 -1.45; V -2.57 0.00 -1.45; N 0.74 2.88 -0.32; N 0.74 -2.88 -0.32; V -0.91 2.76 0.78; V -0.91 -2.77 0.78; V -0.11 1.37 3.03; V -0.11 -1.38 3.03; N 3.18 1.43 -0.34; N 3.18 -1.43 -0.34"}, "path": {"about": "Energies here are r²SCAN's with the quicker settings, over form A, which is the lowest with the final ones. These hops can be repeated without end, and each round advances the guest by 4.22 Å along [1 -1 0] on average.", "forms": {"A": {"energy, eV": 0.0, "form": "The guest is on a site of V, 0.09 Å from its centre. An atom of V (3.4 Å from the guest) lies off the sites, 2.18 Å from an atom of V."}, "B": {"energy, eV": 0.06, "form": "The guest is on a site of V, 0.13 Å from its centre. An atom of V (2.9 Å from the guest) lies off the sites, 2.18 Å from an atom of V."}, "C": {"energy, eV": 0.74, "form": "The guest is on a site of V, 0.03 Å from its centre. Empty or shared site: V (2.8 Å from the guest). An atom of V (2.6 Å from the guest) lies off the sites, 1.89 Å from an atom of N. An atom of V (3.3 Å from the guest) lies off the sites, 1.9 Å from an atom of N."}, "D": {"energy, eV": 0.17, "form": "The guest is on a site of V, 0.04 Å from its centre. Empty or shared site: V (2.8 Å from the guest). An atom of V (2.9 Å from the guest) lies off the sites, 1.92 Å from an atom of V. An atom of V (3.0 Å from the guest) lies off the sites, 1.92 Å from an atom of V."}, "E": {"energy, eV": 0.64, "form": "The guest is on a site of V, 0.16 Å from its centre. An atom of V (2.4 Å from the guest) lies off the sites, 2.1 Å from an atom of V."}, "F": {"energy, eV": 2.05, "form": "The guest lies off the sites, 1.52 Å from the nearest. Empty or shared site: V (1.5 Å from the guest). An atom of V (2.3 Å from the guest) lies off the sites, 2.15 Å from an atom of N."}, "G": {"energy, eV": 0.22, "form": "The guest is on a site of V, 0.03 Å from its centre. An atom of V (2.6 Å from the guest) lies off the sites, 2.16 Å from an atom of V."}, "H": {"energy, eV": 0.2, "form": "The guest is on a site of V, 0.06 Å from its centre. An atom of V (2.7 Å from the guest) lies off the sites, 2.01 Å from an atom of N."}, "I": {"energy, eV": 0.43, "form": "The guest is on a site of V, 0.14 Å from its centre. Empty or shared site: V (3.0 Å from the guest). An atom of V (2.5 Å from the guest) lies off the sites, 1.91 Å from an atom of V. An atom of V (3.7 Å from the guest) lies off the sites, 1.91 Å from an atom of V."}, "J": {"energy, eV": 1.03, "form": "The guest is on a site of V, 0.46 Å from its centre. An atom of V (2.3 Å from the guest) lies off the sites, 1.97 Å from an atom of N."}}, "hops": [{"from": "B", "to": "A", "in which": "an atom of V moves 0.95 Å", "top, eV": 0.22}, {"from": "A", "to": "C", "in which": "an atom of V moves 1.15 Å", "top, eV": 0.74}, {"from": "C", "to": "D", "in which": "an atom of V moves 1.02 Å and an atom of V moves 0.82 Å", "top, eV": 0.74}, {"from": "D", "to": "E", "in which": "an atom of V moves 1.41 Å", "top, eV": 1.11}, {"from": "E", "to": "F", "in which": "an atom of V moves 1.79 Å and the guest moves 1.68 Å", "top, eV": 2.26}, {"from": "F", "to": "E", "in which": "an atom of V moves 1.79 Å and the guest moves 1.68 Å", "top, eV": 2.26}, {"from": "E", "to": "D", "in which": "an atom of V moves 1.41 Å", "top, eV": 1.11}, {"from": "D", "to": "C", "in which": "an atom of V moves 1.02 Å and an atom of V moves 0.82 Å", "top, eV": 0.74}, {"from": "C", "to": "A", "in which": "an atom of V moves 1.15 Å", "top, eV": 0.74}, {"from": "A", "to": "B", "in which": "an atom of V moves 0.95 Å", "top, eV": 0.22}, {"from": "B", "to": "G", "in which": "an atom of V moves 1.32 Å and an atom of V moves 1.27 Å", "top, eV": 0.6}, {"from": "G", "to": "H", "in which": "an atom of V moves 0.89 Å", "top, eV": 0.53}, {"from": "H", "to": "I", "in which": "an atom of V moves 0.86 Å", "top, eV": 0.56}, {"from": "I", "to": "J", "in which": "an atom of V moves 0.95 Å", "top, eV": 1.19}, {"from": "J", "to": "J", "in which": "the guest moves 1.81 Å, an atom of V moves 1.7 Å and an atom of V moves 1.7 Å", "top, eV": 2.15}, {"from": "J", "to": "I", "in which": "an atom of V moves 0.95 Å", "top, eV": 1.19}, {"from": "I", "to": "H", "in which": "an atom of V moves 0.86 Å", "top, eV": 0.56}, {"from": "H", "to": "G", "in which": "an atom of V moves 0.89 Å", "top, eV": 0.53}, {"from": "G", "to": "B", "in which": "an atom of V moves 1.32 Å and an atom of V moves 1.27 Å", "top, eV": 0.6}]}, "run_times": ["r²SCAN relaxation of the perfect supercell, in our DFT code (108 atoms): 55 s on 16 vCPUs (AMD EPYC).", "r²SCAN single points at the full cutoff, on the fine mesh with a search for lower electronic states, and on the coarse mesh, in our DFT code (108 atoms): 657 s on 16 vCPUs (AMD EPYC).", "single points in PBEsol, RPBE, optB86b-vdW, in our DFT code (108 atoms): 103 s on 8 vCPUs (AMD EPYC).", "relaxations of a reference crystal or molecule in each functional, in our DFT code, 8 runs (1 to 9 atoms): 7 to 49 s each on 8 vCPUs (AMD EPYC).", "a search for forms and paths with the learned potential PET-MAD-S 1.6, which only proposes structures (109 atoms): 2,568 s on 8 vCPUs (Intel Xeon).", "a stretch of the search for the lowest path, which is many r²SCAN relaxations and elastic bands, in our DFT code (109 atoms): 770 s on one H100.", "r²SCAN single points at the full cutoff, on the fine mesh with a search for lower electronic states, and on the coarse mesh, in our DFT code, 5 runs (109 atoms): 36 to 53 s each on one H100.", "single points in PBEsol, RPBE, optB86b-vdW, in our DFT code (109 atoms): 26 s on one H100."]}